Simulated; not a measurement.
{"formula": "CdGaON", "space_group": "Pca2_1", "property": "point defect", "of": {"defect": "Cd vacancy"}, "method": {"name": "HSE06 supercell at one k-point, with the atoms held where r²SCAN left them after a search in PBEsol, and corrected for its size", "program": "VASP 6.6.1, with our DFT code for the band gap and the permittivities, and pydefect 0.10.1 for the correction"}, "notes": ["Charges from +4 to −2 were calculated, in a supercell of 64 atoms whose images lie 10.5 Å apart. There, at one mean-value k-point, away from Γ, VASP relaxed 35 defect structures with PBEsol, and then, with r²SCAN, the best at each charge that the defect held. A relaxation stops, often at its first step in the second functional, once it is predicted to gain under 4 meV more in the first or 8 meV in the second, and that gain is counted. One that runs out of steps may have up to 50 meV left. The size correction (after Kumagai and Oba) uses a static permittivity of 10.1 to 12.8 by axis.", "At a charge of 0 or above, the vacancy's holes can bond the anions around it in many ways. So further starting structures brought those anions together, or moved one towards the empty site. The most promising new structures, if any, were also relaxed in r²SCAN, and count where it finds them clearly lower. A still lower one isn't ruled out.", "Only the nearest neighbours are listed, so longer bonds may be left out.", "The remaining notes are on the crystal's structure and ground state.", "The gap of an oxide of Zn, Cd, In or tetravalent Sn in r²SCAN is often half the real one."], "caution": "Some of these results are doubtful; see the notes after them.", "values": {"host_band_gap_eV": 1.65, "stable_charges": null, "transition_levels": [{"charges": "+4/-1", "above_valence_band_eV": null, "below_conduction_band_eV": null}]}, "structure": {"cell": {"a": 5.803, "b": 6.92, "c": 5.347}, "sites": [["Cd", "4a", 0.0711, 0.1448, 0], ["Ga", "4a", 0.0909, 0.6051, 0.0097], ["O", "4a", 0.0479, 0.1516, 0.4268], ["N", "4a", 0.1042, 0.5937, 0.3694]], "relaxed_in": "r²SCAN", "starting_structure": "a calculated one from the Open Quantum Materials Database"}, "ground_state": {"method": "r²SCAN", "program": "our DFT code", "energy_above_hull_meV_per_atom": 51, "magnetic_order": "none"}, "notes_on_the_results": {"notes": ["VASP then ran HSE06 on seven of the defect's structures and on the perfect cell, with the atoms held. Those are the states that were stable in r²SCAN or might become so, and the hybrid hasn't tested any other charge. The valence-band top is the perfect cell's highest level, moved by r²SCAN's step from its k-point to the true top, and the gap of 1.7 eV is HSE06's by our DFT code.", "As the Fermi level rises through the gap, the defect's charge seems to go from +4 to −1. (+4/−1) isn't settled: at a charge of 0, a further hole may well be held like the one before it, but this method can't show by how much. Whatever that state's energy, the charges +1 and −1 cross 0.40 eV above the valence-band top and 1.25 eV below the conduction-band bottom, so the acceptor level is at least that deep. The charge of +4 may not be stable at all, since the state at a charge of 0 may lie lower.", "Counting from the valence-band top, the study from r²SCAN's energies, in the same gap, has (+4/−1) unsettled at 0.29 eV; (−1/−2) at 1.62 eV. Not all of that study's levels are settled.", "At a charge of −1, with one unpaired electron and 83% of the atoms' spin on one N, its nearest N (at first 2.19 Å away) moves about 0.15 Å outwards, and its 3 nearest O (at first 2.20 to 2.29 Å away) move by up to 0.3 Å outwards. At a charge of +4, one N atom nearby moves 2.3 Å, into the empty site, and then has 2 O at 1.23 to 1.38 Å.", "At a charge of +2, HSE06 leaves a force of 2.3 eV/Å, net of any in the perfect cell, on an atom of a localised state that misses being stable by 0.22 eV, so that state might gain up to some tenths of an eV by relaxing.", "These further numbers aren't settled. By HSE06's own states, at +4, +3, +2, +1, 0, −1 and −2, (0/−1) lies 0.90 eV inside the valence band, and (+4/−1) lies 0.42 eV above the valence-band top.", "The study in r²SCAN has these doubts, which the hybrid hasn't tested. With the Fermi level at the valence-band top, Ga on Cd's site and a distant vacancy of Ga together cost 3.4 eV less, so there this vacancy may turn into such a pair."], "on_the_method": {"known_error": "This sort of defect wasn't checked systematically, but donors' levels deeper than 0.1 eV were 0.3 eV from measured ones on average, and anion vacancies' 0.5 eV."}}, "run_times": {"this_property": ["Our DFT code, r²SCAN single point (16 atoms, 48 k-points): 13 s on 4 vCPUs (Intel Xeon 6975P-C).", "Our DFT code, HSE06 single point (16 atoms, 90 k-points): 99 s on 16 vCPUs (AMD EPYC).", "Our DFT code, r²SCAN single point with band energies (16 atoms, 108 k-points, bands at 4 k-points): 3 s on one H100 GPU.", "Our DFT code, r²SCAN DFPT Γ-point phonons, permittivity and Born charges with their ground state (16 atoms, 120 k-points, 1,188-point k-mesh for the density and further k-points of its own for the field's response): 8.2 min on 16 vCPUs (AMD EPYC).", "pydefect, finite-size charge corrections, 40 runs: 2 to 3 s each on 4 vCPUs, summing to 92 s.", "Its runs, timed or not, include those on the perfect crystal, and the semilocal search for the defect's structures."]}}